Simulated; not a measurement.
{"film": "amorphous In₂O₃", "defect": "one added H", "series": "Added H atoms in amorphous In₂O₃, from site to site", "method": "Plane-wave PAW DFT in our DFT code, at the one k-point (¼, ¼, ¼) and at the film's own fixed lattice. r²SCAN found the structures, with the middle of a smooth cutoff at 330 eV in the searches and then at 540 eV. HSE06, DD-PBE0 and HISS are single points at those structures, at 510 eV. DD-PBE0 has 1/ε∞ = 0.243 of exact exchange, by the film's calculated ε∞, and HISS is a double range-separated hybrid. An even number of electrons was relaxed without spin, and then tested for a lower magnetic state in r²SCAN, but in the hybrids only at saddles with a narrow gap. \"HSE06, relaxed\" is no single point, but has each structure converged again in HSE06. At each charge DFT relaxed starting structures about the site, and for a full shell that stayed there a learned potential proposed more. The lowest form at the site was taken, which needn't be the lowest in the cell. Where hops were searched, it then settled, step by step, into any lower minimum that it reaches with its electrons kept, either over less than 0.2 eV or, if that minimum is no hop away, by a way no higher than its lowest hop. Values are for the settled form unless they say otherwise. H was searched throughout one sphere, of radius 3.5 Å about an O, so its forms lie at different places. At +1 it's a hydroxyl. At −1 it was searched as H⁻ on metal, and separately as a hydroxyl beside two electrons that metals trap within 4.2 Å of the H, and a level takes the lower of those in each method unless it says otherwise. That second search mostly began by drawing two metals together as the O between them made way. It had no learned potential, hops or settling, so how fast its form arises is unknown, and charge 0 wasn't started from it. A formation energy has the Fermi level at the conduction edge, counts O from ½O₂ and H from ½H₂ at rest, and has Kumagai and Oba's correction for a charge's images. A level (q/q′) is the Fermi level at which those charges tie. Levels are counted from the same method's conduction edge in the perfect cell, with its atoms at rest, so a negative one is in the gap and a positive one in the band. That edge is at Γ, from a 2×2×2 mesh. Electrons that spread over more than a quarter of the atoms are the band's, and give no value. Atoms' shares and charges, lengths and harmonic wavenumbers are r²SCAN's. A free energy adds the ideal gas and three modes for each atom that comes or goes, and no other change in the film's vibrations or edges. To see whether the glass itself had relaxed, each full shell's form was undone, with any missing O put back in the best of up to 25 holes. A form one hop away wasn't, and may include such a gain. It's the end of one of the lowest few hops, and others may end lower. In, Ga and Zn count as bonded to O within 2.65, 2.35 and 2.5 Å, and to H within 2.45, 2.2 and 2.25. A bond to O is broken or made if it passes that by 0.15 Å on both sides. Coordinates are in Å from the O, the vacant site, the H or the middle of two H.", "film's_making": "The film is modelled by 7 cubic, periodic and stoichiometric cells of 180 atoms, with no surface and no hydrogen of their own. A learned potential cooled each from a melt, at 30 K/ps from 1,900 to 700 K, at no pressure. Most compositions were cooled more slowly, but those like this one then tend to crystallise. 5 more of this film's cells were dropped for beginning to crystallise. r²SCAN relaxed the cells to zero pressure, though a cube keeps a shear stress of about 1 GPa, and aged them: it put a vacancy (neutral, and +2) or a proton at each O, or a hydride beside each metal atom, relaxed, undid that and relaxed again, and kept any form that was over 0.04 eV lower with no O–O or metal–metal bond. A wider search can still find lower ones. A sputtered or ALD film isn't made so, and its structure may differ.", "known_errors": "At 34 sites r²SCAN's search was repeated with twice the effort and another seed. Of their 60 forms, 49 kept their energy within 0.05 eV. Seven came out lower, by up to 0.4 eV (about 30% of r²SCAN's gap), and four higher, by up to 0.75. Forms in five compositions were relaxed again in cells eight times as large, in r²SCAN at the lower cutoff and with no new search. Some bare vacancies then gave their electrons to the band, and fell by 0.4 to 1.5 eV (30% of r²SCAN's gap or more), so the small cell can hold forms that a film wouldn't. They were all three neutral ones whose filled level lay within 0.3 eV of the conduction edge, three of 13 from there to 0.7, and seven of nine at +1 within 0.6, but none of 13 deeper forms. With electrons kept at the defect, 39 levels moved by 0.05 eV (root mean square; 4% of that gap), and 81 formation energies by 0.06, but 20 others, in which more than five atoms move over 0.5 Å, by 0.18 (15%). At the same structures, 16 r²SCAN levels differed in VASP by 0.04 eV, and 40 formation energies by 0.07 (root mean squares; 3 and 5% of the gap). From each method's conduction edge, 29 levels lay on average 0.57 eV higher in r²SCAN than in the RPA with G₀W₀'s edge, and 0.40 higher in HSE06 (19 and 14% of G₀W₀'s gap). DD-PBE0's and HISS's differed from the RPA's by 2 and 5% of it (root mean squares), though their gaps are 17% wider. Those tests were made before the hydroxyl was searched at −1. With about twice the starts its energy stayed within 0.05 eV at 17 of 24 sites, fell at six, by up to 0.3 eV (about 25% of r²SCAN's gap), and rose at one, by 0.4. A site then also starts from the whole cell's other minima, which lowered about one in eight, by a median of 0.3 eV and up to 1.2. Others may be missed by as much. In cells eight times as large, 20 forms with two electrons trapped beside one H were relaxed again too. Five of the nine whose filled level lay over r²SCAN's conduction edge or within 0.3 eV of it gave them to the band, but none of 11 deeper ones. With their electrons kept, their levels moved by 0.05 eV (root mean square; 3% of r²SCAN's gap). With the hydroxyl, 13 r²SCAN levels differed in VASP by 0.02 eV (2% of the gap), and 11 lay on average 0.57 eV over the RPA's, HSE06's 0.36 over, DD-PBE0's 0.04 under and HISS's 0.06 over (19, 12, 1 and 2% of G₀W₀'s gap). The correction for images puts its whole charge at the H, which by a model of two point charges lowers its level by about 0.02 eV.", "lab_check": "We found no measured thermodynamic level or formation energy of this defect in an amorphous film, so those and their trends with composition are unchecked. r²SCAN and HSE06 make H a shallow donor in crystalline ZnO, In₂O₃ and β-Ga₂O₃, as H or muonium is observed to be, while DD-PBE0 and HISS put its (+1/−1) level 0.3 eV under β-Ga₂O₃'s conduction edge. In dense amorphous InGaZnO₄ each method makes the lowest H⁺ stabler than the lowest H⁻ up to the conduction edge, in all eight cells, and in HSE06 no neutral atom was stable at any of 58 sites, as measured carriers and muons imply. A hydroxyl beside two trapped electrons, which was searched after that check, is stabler than the cell's lowest H⁺ at the edge in one of them in DD-PBE0 and HISS, and in none in r²SCAN or HSE06. With no bar set, H⁻'s filled level there (at the 50 or so sites where it stood out from the valence band) was on average 27% shallower in HSE06 than a measured state that grows with H but may be OH's, and 3 to 6% deeper in HISS and DD-PBE0. Five of hydrogen's harmonic wavenumbers in crystalline ZnO and In₂O₃ were 5.3% from measured ones in r²SCAN (root mean square, with the stretches' anharmonicity taken out), which just misses our bar of 5%. HSE06's gap of amorphous InGaZnO₄ is 21% under measured ones, and DD-PBE0's and HISS's are 8 to 9% over.", "cell": {"atoms": "In72 O108", "side_Å": 13.43, "film's_density_g/cm³": 6.77}, "site": "cell 5, site 125, an O that was chosen at random, apart from its cell's others", "cell's_gap_eV": {"r²SCAN": 1.09, "HSE06": 1.99, "DD-PBE0": 2.61, "HISS": 2.88, "HSE06, relaxed": 2.06}, "calculated_static_permittivity_in_the_correction": 15.9, "charges": [{"charge": "+1", "starting_structures": "58, of which 16 went to another place or bonding", "hydrogen_is": "a hydroxyl", "hydrogen": [{"nearest_O_Å": 1.015, "next_O_Å": 1.61, "between_those_O_Å": 2.63, "nearest_O's_metals": "In at 2.14 Å (5 O), In at 2.27 Å (6 O), In at 2.42 Å (6 O)", "Bader_charge_e": 0.62}], "from_the_chosen_site_Å": 2.81, "film's_change": {"furthest_move": "O by 0.45 Å"}, "atoms_within_3.5_Å_xyz": "H 0.00 0.00 0.00; O -0.43 -0.56 -0.73; O 0.62 0.90 1.19; In -1.69 1.18 -1.48; In -0.39 -2.45 0.77; In 0.98 -0.86 -2.32; O 1.70 -1.88 0.81; O -2.25 1.55 0.53; In 2.66 0.25 0.93; O 2.56 0.29 -1.21; In -0.44 2.68 0.89; O 0.06 2.50 -1.41; O -0.89 -1.47 2.55; In 0.24 0.22 3.13", "H's_wavenumbers_cm⁻¹": [2749, 1249, 1106], "formation_energy_eV": {"r²SCAN": -1.4, "HSE06": -1.33, "DD-PBE0": -1.05, "HISS": -1.0, "HSE06, relaxed": -1.28}, "of_which_the_images'_correction_in_r²SCAN_eV": 0.09, "a_lower_form_one_hop_away": {"hop": "the proton moves to another O", "barrier_in_r²SCAN_eV": 0.69, "formation_energy_eV": {"r²SCAN": -1.5, "HSE06": -1.44, "DD-PBE0": -1.16, "HISS": -1.17, "HSE06, relaxed": -1.34}}, "to_add_for_a_free_energy_eV": {"for its H, against 0.05 bar of H₂": {"100 °C": 0.43, "250 °C": 0.56}}}, {"charge": "0", "searched_without": "any start from the hydroxyl beside trapped electrons, which with one electron may be a form too, and the lowest", "starting_structures": "2, of which 2 gave electrons to the conduction band", "no_form": "r²SCAN found none here, and the hybrids weren't tried."}, {"charge": "−1", "searched_as": "H⁻ on metal", "starting_structures": "45, of which 24 gave electrons to the conduction band", "hydrogen_is": "H on metal", "hydrogen": [{"nearest_O_Å": 2.509, "its_metals": "In at 1.91 Å (6 O), In at 1.98 Å (5 O)", "Bader_charge_e": -0.46}], "from_the_chosen_site_Å": 2.18, "film's_change": {"furthest_move": "O by 0.78 Å", "move_over_0.5_Å": "1 O", "bonds_made": "1 In–O"}, "atoms_within_3.5_Å_xyz": "H 0.00 0.00 0.00; In -1.47 0.66 1.02; In 1.18 -1.26 0.97; O -1.29 1.77 -1.23; O -0.77 -1.50 1.94; O 0.01 2.24 1.53; O 2.51 -0.80 -0.65; In 0.52 2.72 -0.61; O 0.70 -2.90 -0.46; O 1.71 -0.15 2.62; O 2.44 2.20 -0.03; O -3.12 -0.66 0.86; In -0.58 -2.60 -2.03; O -1.64 -1.07 -2.73", "H's_wavenumbers_cm⁻¹": [1299, 1058, 590], "highest_filled_Kohn–Sham_level_with_over_8%_on_H,_where_near_or_over_the_valence_edge_eV": {"r²SCAN": -0.76, "HSE06": -1.53, "DD-PBE0": -2.14, "HISS": -2.29, "HSE06, relaxed": -1.61}, "formation_energy_eV": {"r²SCAN": 1.41, "HSE06": 1.24, "DD-PBE0": 0.97, "HISS": 0.75, "HSE06, relaxed": 1.23}, "of_which_the_images'_correction_in_r²SCAN_eV": 0.07, "to_add_for_a_free_energy_eV": {"for its H, against 0.05 bar of H₂": {"100 °C": 0.3, "250 °C": 0.42}}}, {"charge": "−1", "searched_as": "a hydroxyl beside two trapped electrons", "starting_structures": "89, of which 70 gave electrons to the conduction band, 5 trapped their charge elsewhere in the film and 2 went to another place or bonding, but the structure given came from a search of the whole cell, whose runs are in that one's record", "hydrogen_is": "a hydroxyl", "hydrogen": [{"nearest_O_Å": 1.004, "next_O_Å": 1.67, "between_those_O_Å": 2.67, "nearest_O's_metals": "In at 2.22 Å (6 O), In at 2.24 Å (4 O), In at 2.46 Å (6 O)", "Bader_charge_e": 0.61}], "trapped_electrons": {"of_the_highest_filled_level": "In with 4 O has 20% (and gains 0.57 e), In with 5 O has 14% (and gains 0.44 e)", "closest_of_those_metals": "In–In at 2.82 Å, against 3.38 in the perfect film"}, "from_the_chosen_site_Å": 2.8, "film's_change": {"furthest_move": "O by 2.41 Å", "move_over_0.5_Å": "3 O", "bonds_broken": "5 In–O", "bonds_made": "5 In–O"}, "atoms_within_3.5_Å_xyz": "H 0.00 0.00 0.00; O -0.41 -0.54 -0.74; O 0.53 0.96 1.26; In -1.72 1.14 -1.38; O 1.55 -1.79 0.91; In -0.48 -2.38 0.88; In 1.23 -1.04 -2.18; In 2.56 0.32 1.11; O 0.03 2.51 -1.33; O -2.31 1.55 0.63; O 2.69 0.40 -1.02; In -0.52 2.71 0.96; O -1.00 -1.41 2.68; In 0.07 0.34 3.20", "H's_wavenumbers_cm⁻¹": [2968, 1200, 1055], "trapped_electrons'_Kohn–Sham_level_eV": {"r²SCAN": -0.22, "HSE06": -0.71, "DD-PBE0": -1.3, "HISS": -1.19, "HSE06, relaxed": -0.92}, "formation_energy_eV": {"r²SCAN": 0.63, "HSE06": 0.37, "DD-PBE0": 0.1, "HISS": 0.02, "HSE06, relaxed": 0.33}, "of_which_the_images'_correction_in_r²SCAN_eV": 0.03, "to_add_for_a_free_energy_eV": {"for its H, against 0.05 bar of H₂": {"100 °C": 0.44}}}], "level_(+1/−1)_from_the_conduction_edge_eV": {"r²SCAN": 1.02, "HSE06": 0.85, "DD-PBE0": 0.58, "HISS": 0.51, "HSE06, relaxed": 0.8}, "that_level_with_each_form_at_−1_eV": {"searched as H⁻ on metal": {"r²SCAN": 1.41, "HSE06": 1.29, "DD-PBE0": 1.01, "HISS": 0.87, "HSE06, relaxed": 1.25}, "searched as a hydroxyl beside two trapped electrons": {"r²SCAN": 1.02, "HSE06": 0.85, "DD-PBE0": 0.58, "HISS": 0.51, "HSE06, relaxed": 0.8}}, "that_level_with_the_lower_forms_one_hop_away_eV": {"r²SCAN": 1.07, "HSE06": 0.91, "DD-PBE0": 0.63, "HISS": 0.59, "HSE06, relaxed": 0.84}, "stable_charge_at_the_conduction_edge,_before_any_hop": {"r²SCAN": "+1", "HSE06": "+1", "DD-PBE0": "+1", "HISS": "+1", "HSE06, relaxed": "+1"}, "those_methods_agree_on_it": true, "repeats": [{"method": "r²SCAN in VASP 6.6.1, with its usual PAW potentials (In_d, Ga_d, Zn, O and H), at 600 eV and at the same k-point and structures. Where a filled level lies within 0.5 eV of the conduction edge, the lower of a singlet and a triplet is taken. A charged cell's PBEsol start warns of BRMIX, as it begins from neutral atoms. The gases, the alignment, the gap and the edge are VASP's own, the last two from a run at Γ alone.", "cell's_gap_eV": 1.08, "formation_energy_by_charge,_with_the_first_form_at_−1_eV": {"+1": -1.37, "−1": 1.44}, "level_(+1/−1)_with_the_first_form_at_−1,_from_the_conduction_edge_eV": 1.41}], "notes": ["In the second form at −1, in r²SCAN, the highest filled level lies over the conduction edge or within 0.3 eV of it, so in a larger cell the band may take its electrons.", "In the second form at −1, the film doesn't go back once the defect is undone, but in r²SCAN stays 1.79 eV over where it began."], "note_on_the_runs": "A run of rough relaxations has up to four, with the time of all and the steps of the longest.", "run_times": ["rough r²SCAN relaxations of a search, in our DFT code, 32 runs (180 to 181 atoms): 38 to 663 s each on 8 vCPUs (AMD EPYC).", "relaxations with a learned potential, and not DFT, 2 runs (181 atoms): 7 to 13 s each on one shared H100.", "r²SCAN relaxation and single point, in our DFT code, 5 runs (180 to 181 atoms): 216 to 406 s each on 8 vCPUs (AMD EPYC).", "single points in HSE06, DD-PBE0, HISS, with the search for lower states, in our DFT code, 3 runs (180 to 181 atoms): 36 to 48 s each on one H200.", "HSE06 relaxation and single point, in our DFT code, 3 runs (180 to 181 atoms): 20 to 26 s each on one H200.", "r²SCAN force constants by finite differences, in our DFT code, 3 runs (181 atoms): 214 to 1,370 s each on 8 vCPUs (AMD EPYC, Intel Xeon).", "the molecule H₂ in each method, in our DFT code (2 atoms): 69 s on one H200.", "rough r²SCAN relaxations of a search, in our DFT code, 25 runs (180 to 181 atoms): 201 to 3,176 s each on 4 vCPUs (AMD EPYC, Intel Xeon).", "single points in HSE06, DD-PBE0, HISS, with the search for lower states, in our DFT code (181 atoms): 820 s on 16 vCPUs (AMD EPYC).", "HSE06 relaxation and single point, in our DFT code (181 atoms): 635 s on 16 vCPUs (AMD EPYC).", "r²SCAN relaxation and single point, in our DFT code (180 atoms): 15 s on one H200.", "single points in r²SCAN, HSE06, DD-PBE0, HISS, with the search for lower states, in our DFT code (180 atoms): 147 s on one H200.", "single points in HSE06, with the search for lower states, in our DFT code (180 atoms): 46 s on one H200."]}